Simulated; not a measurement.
{"material": "ZrO2 with Mg on 3.12% of the cation sites and Ta on 6.25% of the cation sites, stress-free", "series": ["Fluorite oxides with 1 Mg on cation sites and 2 Ta on cation sites, in a cell of 32 formula units, stress-free: the host changes", "ZrO2 with 1 X on cation sites and 2 Ta on cation sites, in a cell of 32 formula units, stress-free: the element X changes", "ZrO2 with n Mg on cation sites and 2n Ta on cation sites, in a cell of 32 formula units, stress-free: the number n changes"], "method": "Plane-wave PAW DFT in our DFT code, with static nuclei, in a neutral periodic cell of 32 formula units, Zr29Ta2MgO64. Structures were searched with the learned potential PET-MAD, which also proposed the steps, and relaxed on r²SCAN+rVV10's forces at the k-point (¼, ¼, ¼). Values in r²SCAN, PBEsol and LDA are each relaxed again in that functional, on its own lattice, and HSE06's are single points on the r²SCAN+rVV10 structures. Energies, gaps and charges are taken on four k-points that include Γ, after a search for lower electronic states, which also tries spin in the main method, and in the others if the gap is narrow. A gap is between the last filled and the first empty level there, a defect's included. The smooth cutoff is centred at 570 eV, or 510 eV in HSE06. The cell's edges are free and its angles held. The polar phase's long axis is a, its polar and spacer layers alternate along b, and its polar axis is c. Space groups are those of the pure oxides. The starting state was tested for a plateau by relaxing its atoms further, towards 0.001 eV/Å, and then its cell if they moved, and any fall of over 0.5 meV per formula unit was kept. The reversed states and any minimum on a route weren't tested so. The cations are in one fixed quasi-random arrangement. Coordinations are Hoppe's effective ones, with their weighted bond lengths. The dopants' and vacancies' sites aren't searched again in the reversed state, so it can differ in energy. Uniform reversal is a climbing elastic band on which the rows of anions along c are held in step, as is the ions' net shift along a and b. The atoms are otherwise free. A barrier is its top over the starting state. That top wasn't tested for a second unstable direction, so a lower way may lie beside it. The polarisation is half the charge that a reversal moves along c, by Berry phases. Those phases, and the images' and the reversed state's energies, are at (¼, ¼, ¼). The steepest slope is the field along c at which the band's own path would run downhill throughout. Nothing is relaxed in a field, so it only estimates the intrinsic coercive field. Real films switch by nuclei and moving walls, at lower fields. The free path holds no atoms, and its barrier depends on the cell's size. It was searched with PET-MAD, on which its way between the saddles rests. The other methods have only the saddle that is highest in the main one.", "known_errors": ["The checks against measurements give mean differences, for r²SCAN+rVV10 unless another method is named. Our marks were set beforehand. A value's is in brackets, and changes between compositions or stresses have to be within 50% of their size, with 80% going the right way.", "The polarisation by the tetragonal route, against spontaneous ones inferred from Y-doped HfO2 films: 12% off on 3 values (mark 20%). This met our marks.", "That polarisation, against √3 times the remanent one of (111) HfO2 films with Ce, Y or Zr: 2.1 times as large on 5 values (mark 20%); the changes are 46% off; 2 of 2 go the right way. This missed our marks. A remanent value counts only the part of a film that is polar and switches.", "The steepest slope of a uniform reversal's energy against its polarisation, on the route where it's least, against the coercive fields along c of (111) HfO2 films with Ce, Y or Zr: 7.7 times as large on 5 values (mark 50%). This missed our marks. Films switch by nuclei and moving walls.", "Barriers have no measured values. Other dopants weren't checked, nor the effects of vacancies or strain.", "VASP's r²SCAN+rVV10 differs by 4% on 22 barriers (of 74 meV per formula unit on average).", "In undoped crystals, on 24 barriers (of 106 meV per formula unit on average), the differences from the RPA are 5% for r²SCAN+rVV10, 7% for r²SCAN, 5% for PBEsol, 9% for LDA and 12% for HSE06.", "The free path is searched twice, the second time harder, and the lower sound one is kept. ", "Our DFT code warns that the Berry phases' mesh is coarse, but 2×2×4 k-points changed 15 polarisations by 0.3% at most.", "Another quasi-random arrangement of the dopants changed 48 uniform barriers by 11% on average, and 37 meV per formula unit at most."], "doubts": ["Some of these results are doubtful; see the notes after them."], "starting_state": {"r²SCAN+rVV10": {"a_b_c_A": [5.26, 5.043, 5.071], "volume_per_cation_site_A3": 33.63, "by_element": {"Ta": {"coordination": 6.6, "bond_A": 2.045, "bader_charge_e": 3.04}, "Zr": {"coordination": 6.7, "bond_A": 2.143, "bader_charge_e": 2.69}, "Mg": {"coordination": 6.3, "bond_A": 2.165, "bader_charge_e": 1.78}, "O": {"coordination": 3.4, "bond_A": 2.135, "bader_charge_e": -1.34}}, "mean_anion_shifts_from_fluorite_A": {"tetragonal_along_a": 0.358, "polar_along_c": 0.283, "antipolar_along_c": 0.282}}, "gap_eV": {"r²SCAN+rVV10": 4.11, "HSE06": 5.22}}, "uniform_reversal": {"by the tetragonal structure": {"motion": "The threefold oxygens go back through their fluorite sites, and the same layers end polar.", "barrier_meV_per_formula_unit": {"r²SCAN+rVV10": 39.2, "r²SCAN": 37.4, "PBEsol": 39.2, "LDA": 37.2, "HSE06": 37.6}, "polarisation_uC_per_cm2": {"r²SCAN+rVV10": 53.4, "r²SCAN": 51.2, "PBEsol": 54.2, "LDA": 56.5}, "steepest_slope_as_a_field_there_and_back_MV_per_cm": {"r²SCAN+rVV10": [9.8, 10.5], "r²SCAN": [8.7, 9.7], "PBEsol": [9.8, 10.9], "LDA": [10.4, 10.9]}, "reversed_state's_energy_meV_per_formula_unit": {"r²SCAN+rVV10": -0.8, "r²SCAN": -0.9, "PBEsol": -0.9, "LDA": -0.8}, "r²SCAN+rVV10": {"tetragonal_minimum": "yes", "anions'_mean_travel_against_the_cations_A": 0.567, "effective_charge_of_an_anion_over_that_travel_e": -1.98, "images": {"charge_switched_uC_per_cm2": [0.0, 7.3, 14.3, 21.6, 29.7, 39.9, 52.4, 65.0, 77.0, 84.5, 92.0, 99.3, 106.9], "energy_meV_per_formula_unit": [0.0, 6.3, 20.0, 32.9, 37.9, 32.6, 26.7, 32.8, 39.4, 35.1, 21.5, 6.2, -0.8], "largest_force_left_eV_per_A": 0.04}}, "top": {"r²SCAN+rVV10": {"a_b_c_A": [5.239, 5.073, 5.081], "volume_per_cation_site_A3": 33.76, "by_element": {"Ta": {"coordination": 5.4, "bond_A": 1.989, "bader_charge_e": 3.03}, "Zr": {"coordination": 6.3, "bond_A": 2.136, "bader_charge_e": 2.69}, "Mg": {"coordination": 5.1, "bond_A": 2.1, "bader_charge_e": 1.77}, "O": {"coordination": 3.1, "bond_A": 2.123, "bader_charge_e": -1.34}}, "mean_anion_shifts_from_fluorite_A": {"tetragonal_along_a": 0.313, "polar_along_c": -0.117, "antipolar_along_c": -0.092}}, "gap_eV": {"r²SCAN+rVV10": 4.35, "HSE06": 5.49}}}, "with the layers changing roles": {"motion": "The spacer layers turn polar as the polar ones turn into spacers. Halfway is the Pbcn structure, or the tetragonal one where the antipolar shift vanishes.", "barrier_meV_per_formula_unit": {"r²SCAN+rVV10": 89.2, "r²SCAN": 61.7, "HSE06": 47.4}, "HSE06_along_the_band": {"about": "The r²SCAN+rVV10 top is image 6, where the start is 0. HSE06 was run on each inner image whose r²SCAN+rVV10 energy over the start is positive and exceeds 80% of HSE06's at that top, and its highest counts as its top. Its own path wasn't relaxed.", "energy_by_image_meV_per_formula_unit": {"2": 25.9, "3": 44.6, "4": 47.4, "5": 35.9, "6": 34.0, "7": 32.7, "8": 41.2, "9": 39.8, "10": 23.7}}, "another_way": "In r²SCAN+rVV10 this band keeps an antipolar shift halfway, as the Pbcn structure does. A second band to the same state, begun by the tetragonal structure, has a barrier of 41.0 meV per formula unit. So this route's other values aren't for the lowest way to that state.", "polarisation_uC_per_cm2": {"r²SCAN+rVV10": 53.3, "r²SCAN": 51.1, "PBEsol": 54.1, "LDA": 56.3}, "steepest_slope_as_a_field_there_and_back_MV_per_cm": {"r²SCAN+rVV10": [12.5, 13.4], "r²SCAN": [10.5, 10.2]}, "reversed_state's_energy_meV_per_formula_unit": {"r²SCAN+rVV10": -1.2, "r²SCAN": -1.5, "PBEsol": -1.1, "LDA": -0.9}, "no_field": "In PBEsol and LDA the band takes another way, or is too irregular for one.", "antipolar_shift_near_halfway_A": {"r²SCAN+rVV10": 0.33, "r²SCAN": 0.36, "PBEsol": 0.02, "LDA": 0.02}, "r²SCAN+rVV10": {"anions'_mean_travel_against_the_cations_A": 0.565, "effective_charge_of_an_anion_over_that_travel_e": -1.98, "images": {"charge_switched_uC_per_cm2": [0.0, 10.5, 23.4, 35.9, 46.7, 56.5, 54.6, 55.5, 63.0, 72.4, 83.8, 95.8, 106.6], "energy_meV_per_formula_unit": [0.0, 11.3, 40.4, 70.6, 86.9, 89.3, 89.4, 89.3, 86.6, 71.2, 41.3, 11.3, -1.2], "largest_force_left_eV_per_A": 0.05}}, "top": {"r²SCAN+rVV10": {"a_b_c_A": [5.596, 5.009, 5.163], "volume_per_cation_site_A3": 36.18, "by_element": {"Ta": {"coordination": 5.6, "bond_A": 1.983, "bader_charge_e": 3.05}, "Zr": {"coordination": 5.7, "bond_A": 2.093, "bader_charge_e": 2.7}, "Mg": {"coordination": 5.9, "bond_A": 2.108, "bader_charge_e": 1.77}, "O": {"coordination": 2.8, "bond_A": 2.084, "bader_charge_e": -1.35}}, "mean_anion_shifts_from_fluorite_A": {"tetragonal_along_a": 0.519, "polar_along_c": -0.007, "antipolar_along_c": 0.328}}, "gap_eV": {"r²SCAN+rVV10": 4.67, "HSE06": 5.81}}}, "across the cation planes": {"motion": "The threefold oxygens go on through a plane of cations, by the Pbcm structure. That moves charge the opposite way to the other two routes.", "barrier_meV_per_formula_unit": {"r²SCAN+rVV10": 128.1, "r²SCAN": 140.7, "PBEsol": 133.2, "LDA": 129.5, "HSE06": 161.2}, "polarisation_uC_per_cm2": {"r²SCAN+rVV10": 67.5, "r²SCAN": 69.0, "PBEsol": 67.2, "LDA": 66.9}, "steepest_slope_as_a_field_there_and_back_MV_per_cm": {"r²SCAN+rVV10": [13.5, 13.6], "r²SCAN": [14.4, 14.6], "PBEsol": [14.2, 14.4], "LDA": [14.2, 14.2]}, "reversed_state's_energy_meV_per_formula_unit": {"r²SCAN+rVV10": -1.1, "r²SCAN": -1.3, "PBEsol": -0.9, "LDA": -0.7}, "r²SCAN+rVV10": {"anions'_mean_travel_against_the_cations_A": 0.703, "effective_charge_of_an_anion_over_that_travel_e": -2.02, "images": {"charge_switched_uC_per_cm2": [0.0, 9.0, 20.4, 34.3, 50.4, 67.8, 84.6, 100.5, 114.7, 126.1, 135.0], "energy_meV_per_formula_unit": [0.0, 8.5, 35.6, 75.0, 112.4, 128.0, 112.4, 74.4, 34.1, 7.2, -1.1], "largest_force_left_eV_per_A": 0.03}}, "top": {"r²SCAN+rVV10": {"a_b_c_A": [5.281, 4.99, 4.981], "volume_per_cation_site_A3": 32.81, "by_element": {"Ta": {"coordination": 5.8, "bond_A": 2.001, "bader_charge_e": 3.02}, "Zr": {"coordination": 6.2, "bond_A": 2.128, "bader_charge_e": 2.68}, "Mg": {"coordination": 5.7, "bond_A": 2.125, "bader_charge_e": 1.77}, "O": {"coordination": 3.0, "bond_A": 2.104, "bader_charge_e": -1.33}}, "mean_anion_shifts_from_fluorite_A": {"tetragonal_along_a": 0.367, "polar_along_c": 0.626, "antipolar_along_c": 0.626}}, "gap_eV": {"r²SCAN+rVV10": 4.13, "HSE06": 5.19}}}}, "easiest_uniform_route": {"r²SCAN+rVV10": "by the tetragonal structure or with the layers changing roles (within 2 meV)", "note": "r²SCAN+rVV10 counts the second band with the layers changing roles. The other methods have only the first bands."}, "lowest_free_path_found": {"search": "PET-MAD relaxed 14 paths, towards 3 reversed states. The one that was kept, by its r²SCAN+rVV10 top, began as the route with the layers changing roles, taken as a moving front. It has 2 high summits in PET-MAD, of which r²SCAN+rVV10 refined 1. No path began from the second, lower band with the layers changing roles, which might have led to a lower one.", "barrier_meV_per_formula_unit": {"r²SCAN+rVV10": 35.0, "r²SCAN": 32.6, "PBEsol": 35.4, "LDA": 31.8, "HSE06": 33.4}, "r²SCAN+rVV10": {"barrier_eV_per_cell": 1.12, "barrier_over_the_lowest_uniform_one": 0.89, "rows_of_oxygen_at_the_top": {"under a fifth of the way": 2, "on their way": 6, "over four fifths of the way": 8}}, "top": {"r²SCAN+rVV10": {"a_b_c_A": [5.24, 5.072, 5.082], "volume_per_cation_site_A3": 33.77, "by_element": {"Ta": {"coordination": 5.2, "bond_A": 1.974, "bader_charge_e": 3.02}, "Zr": {"coordination": 6.4, "bond_A": 2.138, "bader_charge_e": 2.69}, "Mg": {"coordination": 5.0, "bond_A": 2.079, "bader_charge_e": 1.77}, "O": {"coordination": 3.1, "bond_A": 2.124, "bader_charge_e": -1.34}}, "mean_anion_shifts_from_fluorite_A": {"tetragonal_along_a": 0.313, "polar_along_c": -0.111, "antipolar_along_c": 0.091}}, "gap_eV": {"r²SCAN+rVV10": 4.36, "HSE06": 5.5}}}, "changes": {"from": "ZrO2, stress-free", "the barrier to uniform reversal by the tetragonal structure, in meV per formula unit": {"r²SCAN+rVV10": -3.0, "r²SCAN": -3.4, "PBEsol": -2.3, "LDA": -1.8, "HSE06": -3.5, "methods_agree_on_the_sign": "too close to tell"}, "the barrier to uniform reversal with the layers changing roles, in meV per formula unit": {"r²SCAN+rVV10": -19.9, "r²SCAN": -17.5, "HSE06": -12.1, "methods_agree_on_the_sign": "yes among these, but there is no value in PBEsol and LDA", "note": "The other case's record lists a doubt on this."}, "the barrier to uniform reversal across the cation planes, in meV per formula unit": {"r²SCAN+rVV10": -1.0, "r²SCAN": -1.7, "PBEsol": -1.6, "LDA": -1.2, "HSE06": -2.6, "methods_agree_on_the_sign": "too close to tell"}, "the barrier on the lowest free path found, in meV per formula unit": {"r²SCAN+rVV10": -7.2, "r²SCAN": -8.2, "PBEsol": -6.2, "LDA": -6.5, "HSE06": -7.5, "methods_agree_on_the_sign": "yes", "note": "The two paths lead to different reversed states, by different routes, which the methods can rank differently. The two paths differ in kind, as only one has its rows in step at its top."}, "the polarisation that reverses by the tetragonal structure, in μC/cm²": {"r²SCAN+rVV10": -0.3, "r²SCAN": -0.5, "PBEsol": -0.3, "LDA": 0.1, "methods_agree_on_the_sign": "too close to tell"}, "the polarisation that reverses across the cation planes, in μC/cm²": {"r²SCAN+rVV10": 1.0, "r²SCAN": 1.2, "PBEsol": 1.0, "LDA": 0.8, "methods_agree_on_the_sign": "yes"}}, "r²SCAN+rVV10_structure_at_the_top_by_the_tetragonal_structure": {"cell_A": [[10.478, 0.0, 0.0], [0.0, 10.146, 0.0], [0.0, 0.0, 10.161]], "fractional_positions": {"Ta": "0.9908 0.0069 0.0296; 0.4874 0.5011 0.5275", "Zr": "0.9977 0.0041 0.5239; 0.0103 0.2534 0.2749; 0.0081 0.2464 0.7773; 0.9922 0.5071 0.0300; 0.9964 0.5010 0.5225; 0.0029 0.7443 0.2781; 0.0112 0.7506 0.7740; 0.2565 0.0059 0.2750; 0.2570 0.9998 0.7731; 0.2501 0.2541 0.0321; 0.2430 0.2564 0.5191; 0.2523 0.5016 0.7775; 0.2410 0.7401 0.0282; 0.2458 0.7463 0.5163; 0.4905 0.0017 0.0273; 0.4905 0.0022 0.5275; 0.5056 0.2489 0.2760; 0.5042 0.2465 0.7787; 0.4884 0.5047 0.0303; 0.5018 0.7382 0.2805; 0.5105 0.7483 0.7753; 0.7504 0.9992 0.2788; 0.7566 0.0046 0.7752; 0.7410 0.2483 0.0248; 0.7474 0.2460 0.5233; 0.7533 0.4977 0.2755; 0.7606 0.5058 0.7771; 0.7389 0.7454 0.0300; 0.7504 0.7490 0.5294", "Mg": "0.2530 0.5053 0.2734", "O": "0.1446 0.1161 0.1462; 0.1041 0.1217 0.3981; 0.1495 0.1245 0.6504; 0.0949 0.1047 0.9021; 0.0869 0.3578 0.1210; 0.1548 0.3697 0.3810; 0.0899 0.3677 0.6346; 0.1644 0.3517 0.8760; 0.1375 0.6210 0.1530; 0.0962 0.6307 0.4084; 0.1530 0.6248 0.6512; 0.1028 0.6121 0.8981; 0.0766 0.8688 0.1219; 0.1558 0.8671 0.3762; 0.0942 0.8695 0.6308; 0.1694 0.8520 0.8736; 0.3963 0.1319 0.1505; 0.3528 0.1319 0.3993; 0.3987 0.1313 0.6499; 0.3500 0.1323 0.8991; 0.3446 0.3863 0.1428; 0.4159 0.3784 0.4026; 0.3394 0.3911 0.6336; 0.4087 0.3856 0.8872; 0.3939 0.6418 0.1401; 0.3548 0.6256 0.3982; 0.4050 0.6275 0.6429; 0.3531 0.6337 0.8929; 0.3290 0.8927 0.1247; 0.4065 0.8837 0.3819; 0.3433 0.8822 0.6313; 0.4182 0.8915 0.8759; 0.6469 0.1198 0.1509; 0.6020 0.1099 0.3988; 0.6482 0.1257 0.6524; 0.6015 0.1182 0.9014; 0.5913 0.3645 0.1304; 0.6632 0.3511 0.3742; 0.5824 0.3719 0.6250; 0.6623 0.3605 0.8751; 0.6408 0.6174 0.1545; 0.5961 0.6002 0.4046; 0.6501 0.6213 0.6495; 0.6038 0.6175 0.9013; 0.5832 0.8606 0.1315; 0.6595 0.8492 0.3767; 0.5962 0.8678 0.6303; 0.6669 0.8607 0.8786; 0.9006 0.1310 0.1417; 0.8531 0.1313 0.3931; 0.8984 0.1314 0.6451; 0.8524 0.1349 0.8972; 0.8405 0.3863 0.1314; 0.9070 0.3860 0.3818; 0.8364 0.3871 0.6300; 0.9136 0.3920 0.8791; 0.8882 0.6354 0.1484; 0.8483 0.6299 0.3963; 0.9017 0.6306 0.6476; 0.8542 0.6399 0.8978; 0.8341 0.8952 0.1265; 0.9045 0.8841 0.3879; 0.8471 0.8819 0.6424; 0.9221 0.8972 0.8882"}}, "notes_on_the_results": {"doubts": ["In PBEsol the band with the layers changing roles settled on another way than in r²SCAN+rVV10, so its top (40.6 meV per formula unit) isn't counted as this route's barrier.", "In LDA the band with the layers changing roles settled on another way than in r²SCAN+rVV10, so its top (38.2 meV per formula unit) isn't counted as this route's barrier.", "In r²SCAN+rVV10 the band with the layers changing roles turns sharply at its highest image, which thus wasn't climbing when the band ended. So that barrier is only that image's height, and may be no saddle's."]}, "run_times": ["tighter r²SCAN+rVV10 relaxations of the phases in our DFT code, 12 runs (96 atoms): 51 to 89 s each on 8 vCPUs (AMD EPYC 9755).", "one route's r²SCAN+rVV10 relaxations and elastic bands in our DFT code, with starts and steps from PET-MAD, 4 runs (96 atoms): 515 to 1,006 s each on 8 vCPUs (AMD EPYC 9755).", "a search for paths with PET-MAD, and its r²SCAN+rVV10 saddles in our DFT code, 2 runs (96 atoms): 849 to 1,402 s each on 16 vCPUs (Intel Xeon 6975P-C).", "r²SCAN+rVV10 single points in our DFT code, with a search for lower electronic states and Bader charges (96 atoms): 1,542 s on 8 vCPUs (AMD EPYC 9755).", "the phases, bands and saddle relaxed again in r²SCAN, in our DFT code, with steps from PET-MAD (96 atoms): 1,965 s on 8 vCPUs (AMD EPYC 9755).", "tighter r²SCAN relaxations of the phases in our DFT code (96 atoms): 231 s on 8 vCPUs (AMD EPYC 9755).", "r²SCAN single points in our DFT code, with a search for lower electronic states (96 atoms): 838 s on 8 vCPUs (AMD EPYC 9755).", "the phases, bands and saddle relaxed again in PBEsol, in our DFT code, with steps from PET-MAD (96 atoms): 1,521 s on 8 vCPUs (AMD EPYC 9755).", "tighter PBEsol relaxations of the phases in our DFT code (96 atoms): 129 s on 8 vCPUs (AMD EPYC 9755).", "PBEsol single points in our DFT code, with a search for lower electronic states (96 atoms): 137 s on 8 vCPUs (AMD EPYC 9755).", "the phases, bands and saddle relaxed again in LDA, in our DFT code, with steps from PET-MAD (96 atoms): 2,230 s on 8 vCPUs (AMD EPYC 9755).", "tighter LDA relaxations of the phases in our DFT code (96 atoms): 129 s on 8 vCPUs (AMD EPYC 9755).", "LDA single points in our DFT code, with a search for lower electronic states (96 atoms): 145 s on 8 vCPUs (AMD EPYC 9755).", "HSE06 single points in our DFT code, with a search for lower electronic states, 2 runs (96 atoms): 57 to 74 s each on one H100.", "r²SCAN+rVV10 single points in our DFT code, with a search for lower electronic states and Berry phases (96 atoms): 2,012 s on 8 vCPUs (AMD EPYC 9755).", "r²SCAN single points in our DFT code, with a search for lower electronic states and Berry phases (96 atoms): 1,811 s on 8 vCPUs (AMD EPYC 9755).", "PBEsol single points in our DFT code, with a search for lower electronic states and Berry phases (96 atoms): 547 s on 8 vCPUs (AMD EPYC 9755).", "LDA single points in our DFT code, with a search for lower electronic states and Berry phases (96 atoms): 431 s on 8 vCPUs (AMD EPYC 9755).", "r²SCAN+rVV10 single points in our DFT code, with a search for lower electronic states, 3 runs (96 atoms): 154 to 221 s each on 8 vCPUs (AMD EPYC 9755)."]}